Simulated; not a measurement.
{"material": "amorphous SiO₂/largely crystalline HfO₂ with an oxide layer of 75% Ti and 25% Be", "family": "dipole layers between amorphous silica and largely crystalline hafnia", "design": {"dopant": "Ti", "codopant": "Be", "share": 25}, "added_cations_1e14_per_cm2": {"Be": 1.81, "Ti": 5.44}, "method": "Learned potentials made this structure. NEP89 quenched the two films, and PET-MAD relaxed them, and then, with every mass set to 25 u, melted the middle of the stack at 5000 K, held it at 3200 K for 4.5 ps, cooled it to 1400 K in 9 ps and then to 100 K, and relaxed it. r²SCAN at 500 eV (PAW, Γ point, dipole correction) then relaxed it for up to 12 steps, towards 0.12 eV/Å. Atoms tagged 0 stayed where the potentials put them, and those tagged 2 moved as one body. The undoped stacks' and crystalline oxides' values were calculated beforehand in the DFT code, with the same PAW files. A threshold shift is the vacuum step of a blank, which is the same stack with a layer of HfO₂, less this stack's.", "check_against_measurements": "This method missed its check: for six elements, differences between mean shifts were 0.32 V off, where 0.25 was allowed and predicting no change gives 0.44. That supports a large change's direction, and not its size. The other quantities are unchecked. No measured shift was compared for Be. Measured with Ti alone, in other stacks: about +0.25 V for 1 nm of its oxide (Maeng et al., Applied Physics Letters 96, 082905, 2010).", "limits": "There is no silicon channel, gate metal or fixed charge, and the layer was put at the interface by hand. The potentials have no explicit long-range electrostatics. PET-MAD's energies favour large dipoles more than r²SCAN's do, so it probably exaggerates differences between layers. The slab's free faces can set its gap. The melt's height is fixed by an assumed volume for each oxide, which the added thickness mostly repeats.", "note": "This is one small glass. Its step scatters from glass to glass by 0.6 to 1.2 V, depending on the layer, so only the mean of many is a prediction. A state's shares are as the DFT code divides it among the atoms, and another division would give other shares.", "zero_of_the_shifts": "The blank only adds HfO₂ to HfO₂, which should shift nothing, yet its vacuum step lies 0.26 ± 0.05 V from that of the stack with no layer, for an unknown cause. So the zero of these shifts is unsure by about that much, and those from the blank were mostly more negative than the measured ones. This layer's mean shift is negative from the blank and positive from the stack with no layer, so the calculation doesn't show which way it moves a threshold.", "threshold_shift_of_all_cells_V": {"mean": -0.066, "standard_error": 0.066, "cells": 126, "mean_from_the_stack_with_no_layer": 0.199}, "r2SCAN": {"vacuum_step_hafnia_less_silica_eV": -1.224, "slab_gap_eV": 2.682, "highest_filled_state_shares": {"O": 0.94, "Si": 0.0, "Hf": 0.06, "Ti": 0.0, "Be": 0.0}, "lowest_empty_state_shares": {"O": 0.21, "Si": 0.0, "Hf": 0.03, "Ti": 0.76, "Be": 0.0}, "threshold_shift_V": -0.704, "largest_force_left_eV_per_angstrom": 0.081, "dopants": {"Be": {"effective_coordination_number": 3.89, "oxygen_bond_angstrom": 1.639, "share_of_its_oxygens_on_Si": 0.14, "share_of_its_oxygens_on_Hf": 0.71}, "Ti": {"effective_coordination_number": 4.2, "oxygen_bond_angstrom": 1.866, "share_of_its_oxygens_on_Si": 0.35, "share_of_its_oxygens_on_Hf": 0.61}}, "Si_O_Si_bridges": 44, "oxygens_on_one_Si": 8, "O_O_bonds": 0}, "structure_from_the_learned_potentials": {"cell_angstrom": [10.5, 10.5, 29.0], "elements": "O O O O Si O O Si Si Si O O Si O O O O Si Si O O O O O Si Si O Si O O O O O Si Si Si O Si Si Si Si O O O O O O Si O O O O O O O O O O Si Si Si O O Si O O Si O O O Si O O O O O Hf O O Hf O O O O Hf O O O O O O O Hf O Hf O Hf O O Hf O O Hf Hf Hf Hf O Hf Hf O O Hf O O Hf O O O O O O Hf Hf O Hf O O O O O Hf Hf Hf O O Hf O Hf O O Hf O O O O O O Ti O O O O O Be Ti O O Be O O Ti O Ti O Ti Ti", "tags": "1011010000011000100100010110010101111111100011011001010111101110100100012111122221221221111122111222111211122112121221212111211212122222122112221111111111111111111111", "positions_angstrom": [[2.328, 6.38, 10.623], [8.428, 9.501, 7.611], [1.246, 2.598, 9.781], [0.805, 5.964, 13.328], [6.46, 1.243, 6.135], [8.683, 8.788, 12.416], [7.334, 5.438, 5.852], [0.918, 10.482, 6.649], [5.293, 10.36, 8.379], [8.407, 6.592, 6.31], [3.147, 2.494, 6.218], [8.98, 4.88, 12.862], [7.48, 8.185, 11.525], [2.041, 4.934, 6.188], [6.105, 4.55, 8.101], [6.341, 0.931, 7.727], [5.187, 10.417, 9.973], [0.314, 2.493, 8.462], [7.405, 8.448, 8.307], [1.828, 10.153, 10.149], [0.814, 1.424, 7.371], [8.409, 8.034, 5.48], [5.873, 8.886, 7.918], [4.676, 5.292, 10.295], [0.693, 5.272, 7.056], [4.842, 9.286, 11.067], [5.78, 2.317, 12.569], [3.574, 0.929, 6.263], [9.287, 2.164, 8.855], [5.29, 2.776, 9.94], [3.861, 0.274, 7.739], [3.66, 9.85, 12.014], [2.281, 0.068, 5.751], [0.538, 9.489, 9.423], [0.95, 6.644, 14.779], [10.482, 5.07, 12.277], [3.777, 4.162, 15.069], [0.924, 6.524, 9.858], [9.021, 1.253, 10.188], [7.446, 5.071, 12.316], [2.167, 10.388, 11.717], [7.872, 6.982, 7.802], [10.147, 10.115, 5.7], [5.003, 0.852, 5.465], [6.108, 8.945, 12.006], [0.298, 8.001, 9.961], [0.218, 3.897, 7.72], [6.434, 2.562, 11.101], [2.068, 1.478, 12.027], [9.927, 5.966, 6.285], [1.153, 6.205, 8.283], [4.393, 7.944, 10.27], [7.592, 0.254, 5.474], [1.01, 9.653, 12.549], [3.555, 4.084, 8.228], [7.475, 1.368, 10.643], [4.065, 6.813, 12.567], [7.269, 3.969, 11.133], [0.916, 2.399, 11.364], [6.264, 4.364, 6.47], [3.891, 6.553, 10.955], [9.696, 10.319, 9.817], [10.387, 5.626, 10.743], [4.898, 4.13, 9.142], [9.92, 1.766, 11.453], [6.743, 2.852, 6.02], [3.355, 4.049, 6.603], [0.258, 5.951, 16.089], [0.94, 9.397, 7.853], [4.732, 4.597, 5.914], [8.635, 9.6, 6.002], [7.576, 8.453, 9.922], [4.58, 9.564, 21.72], [6.385, 3.112, 15.578], [6.187, 0.465, 19.61], [2.928, 4.571, 19.69], [10.431, 0.324, 16.65], [7.348, 0.818, 23.48], [2.05, 9.562, 21.514], [0.808, 2.564, 23.102], [7.348, 7.82, 23.491], [9.748, 4.315, 20.019], [7.348, 4.313, 23.486], [4.905, 4.318, 23.528], [9.574, 7.69, 17.709], [4.905, 7.812, 23.531], [4.584, 2.566, 21.715], [8.803, 7.954, 19.604], [8.805, 0.92, 19.92], [9.829, 0.108, 14.787], [2.768, 2.939, 17.32], [6.15, 5.998, 17.893], [6.053, 2.565, 23.108], [9.827, 9.564, 21.723], [5.709, 2.485, 19.796], [9.612, 2.221, 16.902], [4.635, 9.698, 19.02], [4.906, 0.817, 23.531], [7.299, 6.073, 21.531], [6.052, 9.564, 23.112], [0.573, 1.183, 18.629], [3.377, 5.713, 17.511], [9.528, 2.541, 18.949], [0.803, 6.065, 23.104], [4.017, 10.33, 15.58], [2.506, 1.147, 18.32], [8.992, 9.755, 17.663], [3.465, 7.815, 21.999], [6.048, 6.066, 23.112], [6.323, 4.745, 13.448], [7.434, 2.881, 18.659], [8.712, 7.816, 22.013], [0.774, 6.67, 18.86], [7.298, 9.566, 21.527], [6.799, 4.136, 17.221], [4.582, 6.067, 21.712], [10.16, 4.318, 23.533], [3.825, 1.165, 19.864], [2.102, 7.818, 23.478], [2.548, 9.638, 18.787], [9.828, 6.068, 21.719], [6.125, 7.703, 16.589], [7.842, 9.74, 19.36], [2.002, 0.713, 16.261], [3.468, 4.316, 21.996], [2.977, 9.052, 14.492], [4.986, 6.47, 15.415], [2.055, 2.567, 21.514], [3.868, 7.622, 19.693], [2.102, 4.312, 23.471], [4.78, 5.717, 19.378], [3.47, 0.815, 21.997], [8.716, 4.317, 22.011], [10.161, 0.816, 23.531], [9.831, 2.568, 21.719], [0.807, 9.562, 23.104], [5.475, 8.965, 15.014], [8.718, 0.816, 22.008], [2.101, 0.813, 23.468], [5.668, 4.369, 20.474], [2.417, 7.8, 17.952], [2.052, 6.071, 21.518], [10.159, 7.813, 23.535], [7.304, 2.571, 21.525], [0.654, 4.038, 18.161], [4.031, 1.646, 14.683], [0.9, 3.746, 12.208], [4.087, 7.669, 14.209], [7.301, 6.592, 11.783], [4.949, 3.682, 18.23], [8.072, 7.496, 16.464], [6.329, 8.762, 18.364], [4.099, 8.495, 17.129], [3.345, 4.168, 18.072], [2.646, 2.725, 15.504], [2.553, 6.667, 15.153], [0.133, 8.024, 14.611], [3.666, 5.65, 15.862], [8.68, 4.687, 16.99], [4.417, 0.515, 17.451], [10.363, 4.121, 16.515], [0.754, 8.689, 17.142], [5.369, 3.306, 14.134], [0.983, 3.353, 15.204], [0.929, 5.139, 19.744], [10.052, 9.327, 13.535]]}, "structure_after_r2SCAN": {"cell_angstrom": [10.5, 10.5, 29.0], "elements": "O O O O Si O O Si Si Si O O Si O O O O Si Si O O O O O Si Si O Si O O O O O Si Si Si O Si Si Si Si O O O O O O Si O O O O O O O O O O Si Si Si O O Si O O Si O O O Si O O O O O Hf O O Hf O O O O Hf O O O O O O O Hf O Hf O Hf O O Hf O O Hf Hf Hf Hf O Hf Hf O O Hf O O Hf O O O O O O Hf Hf O Hf O O O O O Hf Hf Hf O O Hf O Hf O O Hf O O O O O O Ti O O O O O Be Ti O O Be O O Ti O Ti O Ti Ti", "tags": "1011010000011000100100010110010101111111100011011001010111101110100100012111122221221221111122111222111211122112121221212111211212122222122112221111111111111111111111", "positions_angstrom": [[2.353, 6.394, 10.608], [8.428, 9.501, 7.611], [1.25, 2.534, 9.78], [0.9, 5.887, 13.252], [6.46, 1.243, 6.135], [8.744, 8.608, 12.389], [7.334, 5.438, 5.852], [0.918, 10.482, 6.649], [5.293, 10.36, 8.379], [8.407, 6.592, 6.31], [3.147, 2.494, 6.218], [9.033, 4.844, 12.807], [7.502, 8.093, 11.5], [2.041, 4.934, 6.188], [6.105, 4.55, 8.101], [6.341, 0.931, 7.727], [5.21, 10.401, 9.973], [0.314, 2.493, 8.462], [7.405, 8.448, 8.307], [1.864, 10.103, 10.135], [0.814, 1.424, 7.371], [8.409, 8.034, 5.48], [5.873, 8.886, 7.918], [4.698, 5.268, 10.288], [0.693, 5.272, 7.056], [4.894, 9.263, 11.069], [5.803, 2.199, 12.47], [3.574, 0.929, 6.263], [9.287, 2.164, 8.855], [5.29, 2.753, 9.899], [3.861, 0.274, 7.739], [3.714, 9.84, 12.008], [2.281, 0.068, 5.751], [0.555, 9.465, 9.419], [1.052, 6.467, 14.742], [10.534, 5.01, 12.224], [3.898, 3.928, 14.95], [0.945, 6.517, 9.851], [9.03, 1.22, 10.161], [7.498, 4.986, 12.252], [2.202, 10.308, 11.704], [7.872, 6.982, 7.802], [10.147, 10.115, 5.7], [5.003, 0.852, 5.465], [6.163, 8.901, 11.996], [0.298, 7.981, 9.961], [0.218, 3.897, 7.72], [6.458, 2.497, 11.021], [2.031, 1.383, 12.054], [9.927, 5.966, 6.285], [1.153, 6.205, 8.283], [4.436, 7.924, 10.276], [7.592, 0.254, 5.474], [1.097, 9.477, 12.517], [3.555, 4.084, 8.228], [7.476, 1.291, 10.571], [4.137, 6.671, 12.528], [7.328, 3.882, 11.072], [0.91, 2.321, 11.36], [6.264, 4.364, 6.47], [3.917, 6.53, 10.923], [9.72, 10.298, 9.803], [10.43, 5.574, 10.701], [4.898, 4.13, 9.142], [9.902, 1.725, 11.447], [6.743, 2.852, 6.02], [3.355, 4.049, 6.603], [0.322, 5.715, 15.993], [0.94, 9.397, 7.853], [4.732, 4.597, 5.914], [8.635, 9.6, 6.002], [7.601, 8.43, 9.914], [4.758, 9.249, 21.551], [6.569, 2.863, 15.444], [6.383, 0.151, 19.461], [3.109, 4.232, 19.548], [10.609, 0.012, 16.529], [7.527, 0.502, 23.311], [2.229, 9.247, 21.345], [0.987, 2.249, 22.934], [7.526, 7.505, 23.323], [9.941, 3.994, 19.86], [7.526, 3.998, 23.317], [5.083, 4.003, 23.36], [9.755, 7.358, 17.531], [5.083, 7.497, 23.362], [4.762, 2.251, 21.546], [8.98, 7.624, 19.424], [8.999, 0.596, 19.75], [9.905, -0.078, 14.685], [2.948, 2.639, 17.174], [6.334, 5.701, 17.757], [6.232, 2.25, 22.94], [10.005, 9.248, 21.554], [5.888, 2.165, 19.639], [9.798, 1.933, 16.765], [4.82, 9.394, 18.902], [5.085, 0.501, 23.362], [7.478, 5.758, 21.362], [6.23, 9.249, 22.943], [0.748, 0.885, 18.474], [3.562, 5.399, 17.408], [9.687, 2.232, 18.809], [0.981, 5.75, 22.936], [4.199, 10.088, 15.458], [2.683, 0.845, 18.182], [9.156, 9.428, 17.482], [3.644, 7.499, 21.831], [6.226, 5.75, 22.943], [6.412, 4.61, 13.397], [7.608, 2.552, 18.509], [8.891, 7.501, 21.844], [0.96, 6.366, 18.712], [7.476, 9.251, 21.358], [6.974, 3.837, 17.108], [4.761, 5.751, 21.543], [10.339, 4.003, 23.364], [4.01, 0.857, 19.715], [2.28, 7.502, 23.309], [2.74, 9.353, 18.654], [10.007, 5.753, 21.55], [6.304, 7.415, 16.457], [8.034, 9.418, 19.191], [2.172, 0.42, 16.134], [3.647, 4.0, 21.828], [3.106, 8.814, 14.424], [5.113, 6.193, 15.334], [2.233, 2.252, 21.345], [4.049, 7.319, 19.551], [2.28, 3.996, 23.302], [4.965, 5.413, 19.232], [3.648, 0.5, 21.828], [8.894, 4.001, 21.843], [10.34, 0.501, 23.363], [10.009, 2.253, 21.55], [0.985, 9.247, 22.935], [5.633, 8.699, 14.905], [8.897, 0.5, 21.84], [2.28, 0.497, 23.299], [5.859, 4.057, 20.314], [2.596, 7.521, 17.819], [2.23, 5.756, 21.349], [10.338, 7.498, 23.367], [7.482, 2.255, 21.356], [0.864, 3.763, 17.997], [4.193, 1.408, 14.582], [0.928, 3.679, 12.176], [4.2, 7.424, 14.187], [7.281, 6.499, 11.716], [5.124, 3.367, 18.084], [8.237, 7.182, 16.289], [6.498, 8.452, 18.222], [4.265, 8.204, 16.991], [3.519, 3.858, 17.948], [2.796, 2.45, 15.368], [2.648, 6.433, 15.153], [0.254, 7.867, 14.618], [3.804, 5.377, 15.783], [8.862, 4.389, 16.961], [4.606, 0.221, 17.327], [10.512, 3.82, 16.39], [0.938, 8.414, 17.047], [5.492, 3.144, 14.056], [1.136, 3.092, 15.073], [1.118, 4.83, 19.58], [10.135, 9.124, 13.488]]}, "run_times": ["melt and quench of 2 cells with the learned potential PET-MAD, 64 runs (166 atoms): 2,324 to 5,666 s each on 4 vCPUs (AMD EPYC, Intel Xeon).", "r²SCAN relaxation, 128 runs (166 atoms): 115 to 806 s each on 16 vCPUs (AMD EPYC, Intel Xeon).", "HSE06 single point, 4 runs (166 atoms): 637 to 804 s each on 16 vCPUs (AMD EPYC, Intel Xeon)."]}